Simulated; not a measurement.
{"molecule": "InCl2(dmae)", "what": "The cross section and rate for the ionisation of dichloro(2-dimethylaminoethoxo)indium by electrons, with its polarisability, in the gas", "formula": "C4H10Cl2InNO", "ligands": {"dmae": "2-dimethylaminoethoxo"}, "about": "Each species is calculated as one molecule in vacuum, in its lowest form found. Molecules are chosen to fill series, and some have never been made.", "series": ["The ions of MCl2(dmae), in the gas", "The ions of InCl2X, in the gas"], "method": {"structure": "The lowest form found of the neutral, a singlet, from starts that the learned potential OrbMol-v2 proposed. It was relaxed in ωB97X-D3(BJ), in PySCF.", "cross_section": "The binary-encounter-Bethe (BEB) model of Kim and Rudd (Phys. Rev. A 50, 3954), a formula with no fitted constant, on the binding and kinetic energies of Hartree–Fock orbitals from PySCF 2.15.1. Those are in def2-TZVP. The level with the largest share (91%) of the orbital that ωB97X-D3(BJ)'s ion lacks is moved to ωB97M-V's vertical ionisation energy, as is any that lies above that, and the others keep Hartree–Fock's energies, which are often too deep. The rates depend strongly on those levels, so they're rougher than the peak. It's the total over all the ions that a collision gives, but leaves out excitation followed by autoionisation. Orbitals of like energies are listed together. Atoms beyond Ne have that basis uncontracted, and SBKJC core potentials, after Huo and Kim (Chem. Phys. Lett. 319, 576). Ionisation from those cores is left out.", "on_G₀W₀'s_levels": "The same sum, on ωB97X-D3(BJ)'s orbitals in that basis, with their binding energies from PySCF's G₀W₀ (density-fitted, by analytic continuation), and with no level moved. Each estimates a band of the photoelectron spectrum, without spin–orbit coupling, though beyond about 20 eV a real band often breaks up into satellites. Levels that DFT puts deeper than 40 eV only keep DFT's energies, and are marked so. A level's make-up is Löwdin's, in the free atoms' orbitals.", "dipole_and_polarisability": "ωB97M-V without its VV10 term, in PySCF, with all electrons in x2c-TZVPPall and diffuse functions. The polarisability is the electronic part alone, from the dipole in small static fields."}, "checks_against_measurements": ["On 13 measured peak cross sections of main-group molecules (etchants, CO2 and halides of Si, Ga, Ge and Sn), BEB on Hartree–Fock's levels is off by a mean of 1.54 Å² (20.6%), and it misses the limits that were set beforehand (20% in values, 50% in their differences, and 85% of those with the right sign). Its mean signed error is -9.8%, and its largest is 3.71 Å². Its differences between related molecules are 38% off, and 10 of the 11 that are clearly not zero have the right sign. On those 13, BEB on G₀W₀'s levels is off by 22.7%, and misses the limits too. On 7 more (alcohols, oxides of nitrogen and C2H2), which are too few to judge, the two are off by 12.5% and 20.6%, or 16.1% and 19.5% with a rough value for SiMe4.", "The rates, and the cross sections away from the peak, aren't checked.", "On 240 measured photoelectron bands up to 20 eV, of 50 small closed-shell molecules with no metal (matched in order), G₀W₀ is off by a mean of 0.24 eV (1.6%) and at most 1.0 eV, which passes the limit of 3% that was set beforehand. On 58 measured first bands of closed shells, many with heavy atoms, G₀W₀ is off by a mean of 0.15 eV (1.3%) and at most 0.5 eV, which passes the limit of 3% that was set beforehand. Radicals' aren't checked.", "On 16 measured polarisabilities (of hydrides, halides, three metallocenes and OsO4), ωB97M-V is off by a mean of 0.31 Å³ (3.6%), which passes the limit of 6% that was set beforehand, as do its trends. It had no case like this one, so this counts as unchecked."], "vertical_ionisation_energy_eV": {"ωB97M-V": 9.53, "PBE0-D3(BJ)": 9.33, "r²SCAN-D4": 9.12, "B2GP-PLYP-D3(BJ)": 9.62}, "Hartree–Fock_orbitals_[binding_eV,kinetic_eV,electrons]": [[11.4, 52.1, 2, "moved to the ionisation energy"], [11.6, 46.9, 2], [11.9, 25.0, 4], [12.0, 31.7, 2], [12.4, 31.8, 2], [12.6, 32.1, 2], [12.9, 26.7, 2], [14.2, 31.9, 2], [14.7, 36.3, 2], [15.0, 40.8, 2], [15.4, 31.1, 2], [15.9, 39.5, 2], [16.2, 28.8, 2], [16.6, 34.1, 2], [17.2, 33.7, 2], [18.3, 34.1, 2], [19.0, 30.0, 2], [19.5, 29.2, 2], [22.3, 41.2, 2], [24.5, 41.4, 2], [27.2, 47.0, 2], [27.6, 61.2, 2], [27.7, 55.9, 4], [28.7, 120.7, 4], [28.9, 104.8, 2], [29.7, 72.3, 4], [35.1, 55.0, 2], [35.9, 60.2, 2], [98.1, 89.5, 6], [145.3, 59.6, 2], [307.2, 436.0, 8], [425.6, 601.9, 2], [558.4, 794.5, 2]], "BEB_cross_section_Å²": {"10 eV": 0.0489, "12 eV": 0.327, "15 eV": 2.34, "20 eV": 6.9, "30 eV": 14.0, "50 eV": 20.6, "70 eV": 22.3, "100 eV": 22.1, "200 eV": 18.1, "500 eV": 10.9, "1000 eV": 6.69}, "its_peak": {"eV": 80, "Å²": 22.5}, "BEB_rate_coefficient_for_Maxwellian_electrons_m³_per_s": {"kT = 2 eV": {"value": 3.5e-16, "with_the_methods'_highest_and_lowest_ionisation_energies": [3.5e-16, 3.9e-16]}, "kT = 3 eV": {"value": 3.3e-15, "with_the_methods'_highest_and_lowest_ionisation_energies": [3.3e-15, 3.5e-15]}, "kT = 5 eV": {"value": 2.4e-14, "with_the_methods'_highest_and_lowest_ionisation_energies": [2.4e-14, 2.5e-14]}, "kT = 10 eV": {"value": 1.4e-13, "with_the_methods'_highest_and_lowest_ionisation_energies": [1.4e-13, 1.4e-13]}}, "on_G₀W₀'s_levels": {"G₀W₀_levels_[binding_eV,kinetic_eV,electrons,make-up]": [[9.9, 56.5, 2, "71% O 2p"], [10.3, 54.6, 2, "57% O 2p"], [11.0, 34.7, 2, "61% Cl 3p, 24% N 2p"], [11.1, 24.9, 4, "98% Cl 3p"], [11.4, 28.3, 2, "79% Cl 3p"], [11.7, 31.4, 2, "47% Cl 3p, 21% N 2p"], [12.1, 26.4, 2, "84% Cl 3p"], [13.3, 37.3, 2, "31% Cl 3p, 20% O 2p"], [13.7, 35.5, 2, "43% C 2p, 21% H 1s"], [13.9, 40.3, 2, "46% C 2p, 21% H 1s"], [14.5, 31.6, 2, "56% C 2p, 37% H 1s"], [14.8, 36.2, 2, "32% C 2p, 22% O 2p"], [15.2, 29.1, 2, "58% C 2p, 34% H 1s"], [15.4, 33.5, 2, "56% C 2p, 23% H 1s"], [15.9, 34.2, 2, "50% C 2p, 22% H 1s"], [16.9, 35.6, 2, "46% C 2p"], [17.7, 30.1, 4, "48% C 2p, 22% N 2p"], [20.0, 43.1, 2, "29% H 1s, 25% C 2p"], [21.9, 43.3, 2, "29% C 2s, 28% H 1s"], [23.6, 76.5, 4, "50% In 4d, 30% Cl 3s"], [24.2, 54.2, 2, "35% C 2s, 22% H 1s"], [24.3, 82.7, 2, "52% In 4d"], [24.8, 113.2, 4, "90% In 4d"], [25.1, 76.9, 2, "47% In 4d, 24% C 2s"], [25.3, 54.7, 4, "51% Cl 3s, 42% In 4d"], [29.8, 64.0, 2, "42% O 2s"], [30.5, 51.6, 2, "29% N 2s, 24% C 2s"], [85.7, 89.8, 6, "100% In 4p", "DFT's"], [128.8, 60.4, 2, "99% In 4s", "DFT's"], [281.2, 435.5, 8, "99% C 1s", "DFT's"], [394.5, 601.4, 2, "100% N 1s", "DFT's"], [522.1, 793.9, 2, "100% O 1s", "DFT's"]], "BEB_cross_section_Å²": {"10 eV": 0.00806, "12 eV": 0.737, "15 eV": 3.42, "20 eV": 8.85, "30 eV": 16.9, "50 eV": 23.9, "70 eV": 25.5, "100 eV": 25.1, "200 eV": 20.3, "500 eV": 12.1, "1000 eV": 7.41}, "its_peak": {"eV": 77, "Å²": 25.6}, "BEB_rate_coefficient_for_Maxwellian_electrons_m³_per_s": {"kT = 2 eV": 5.1e-16, "kT = 3 eV": 4.6e-15, "kT = 5 eV": 3.1e-14, "kT = 10 eV": 1.7e-13}, "agreement": "Its first level, at 9.91 eV, is 4% above ωB97M-V's vertical ionisation energy. Its peak is 14% above that on Hartree–Fock's levels, and its rate at kT = 3 eV is 37% above theirs."}, "in_ωB97M-V": {"dipole_moment_D": 6.52, "mean_polarisability_Å³": 17.9}, "atoms_in_ωB97X-D3(BJ)_Å": "In 0.000 0.000 0.000; Cl -1.869 0.693 1.189; Cl 2.043 0.842 0.718; O -0.169 -0.502 -1.936; C -0.243 -1.888 -2.121; C 0.539 -2.659 -1.049; N 0.133 -2.239 0.316; C 1.138 -2.620 1.321; C -1.192 -2.774 0.681; H -1.296 -2.237 -2.140; H 0.193 -2.160 -3.100; H 0.414 -3.751 -1.161; H 1.608 -2.418 -1.152; H 1.253 -3.718 1.362; H 0.823 -2.255 2.309; H 2.103 -2.158 1.073; H -1.485 -2.383 1.664; H -1.944 -2.450 -0.050; H -1.166 -3.877 0.712", "run_times": ["ωB97X-D3(BJ) relaxations of a neutral species, with its vibrations, and its single points in four functionals and with spin–orbit coupling, and its ions at that structure, its Hartree–Fock orbitals and its dipole in small fields, in PySCF (19 atoms): 1,453 s on 8 vCPUs (AMD EPYC).", "ωB97X-D3(BJ) single points of a neutral and its cation, with the neutral's Hartree–Fock orbitals and G0W0 levels, in PySCF (19 atoms): 387 s on 8 vCPUs (AMD EPYC)."]}